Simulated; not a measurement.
{"formula": "PaNpVO6", "space_group": "P-31c", "property": "electric field gradients and quadrupole couplings", "method": {"name": "r²SCAN+U (U = 1 eV on Np and 1 eV on V)", "program": "dft", "known_error": "In our tests on 74 crystals, none a known magnet or with a U, 83 quadrupole couplings lay typically 10% from the measured ones, but small ones can be far off, and in four salts with nearly degenerate d orbitals Fe's Mössbauer splittings were mostly 1.6 to 3 times too large."}, "notes": ["The gradients are for atoms at rest. Vzz is the tensor's principal value of largest size. A coupling is the size of eQVzz/h, for the isotope's tabulated quadrupole moment Q (Stone, IAEA, INDC(NDS)-0833, 2021).", "Spin–orbit coupling is left out, which can move the gradients at and beside Pa and Np. In our tests it moved some heavy elements' by next to nothing, and Bi's in Bi₂Se₃ by over half.", "The gradients are those of the magnetic state, whose order, uneven filling of the orbitals or slight distortion can give a site a gradient or an asymmetry that the structure's symmetry forbids. Where it makes a site's atoms differ, the largest is given. An NQR line leaves out the hyperfine field of that order, which would split it.", "The remaining notes are on the crystal's structure and ground state.", "Few compounds of Pa have been made, so a missing competing phase is likelier than usual.", "The ground state's moments on neptunium are the spins alone, without the orbital moments that spin–orbit coupling brings. The real moments on neptunium, and their order, may be quite different, or they may vanish.", "In our tests on oxides, the gap in r²SCAN with a U missed measured ones by 0.5 eV on average, and was about as often too wide as too narrow.", "r²SCAN+U can choose the wrong magnetic order, or give one to a crystal that really has none."], "caution": "The crystal's structure or ground state is in some doubt; see the notes after the results.", "values": {"sites": {"Pa": {"Vzz_1e21_V_per_m2": null}, "Np": {"Vzz_1e21_V_per_m2": null}, "V": {"Vzz_1e21_V_per_m2": 7.73, "asymmetry": 0.0, "Vzz_axis": "along c", "isotope": "51V", "quadrupole_coupling_size_MHz": 9.72, "highest_NQR_line_MHz": 2.08}, "O": {"Vzz_1e21_V_per_m2": 3.02, "asymmetry": 0.6, "isotope": "17O", "quadrupole_coupling_size_MHz": 1.87, "highest_NQR_line_MHz": 0.528}}}, "structure": {"cell": {"a": 5.447, "c": 9.634}, "sites": [["Pa", "2c", "1/3", "2/3", 0.25], ["Np", "2b", 0, 0, 0], ["V", "2d", "2/3", "1/3", 0.25], ["O", "12i", 0.0214, 0.3535, 0.6354]], "relaxed_in": "r²SCAN+U (U = 1 eV on Np and 1 eV on V)", "starting_structure": "a calculated one from the Alexandria database"}, "ground_state": {"method": "r²SCAN+U", "program": "dft", "energy_above_hull_meV_per_atom": 115, "magnetic_order": "ferromagnetic"}, "notes_on_the_results": {"notes": ["In 10²¹ V/m², Vzz comes out as +47.0 (asymmetry 0.00) at Pa and −0.07 (asymmetry 0.00) at Np. That isn't given as a value, since the f shell may be partly filled, and this calculation can't be relied on for which of its orbitals are filled.", "By Löwdin's projections, V's d orbitals hold 3.24 electrons, and dxy + dx²−y² − (dxz + dyz)/2 − dz² is +0.50, with z along the axis of Vzz. These counts move charge from anions to cations, so they compare only between sites with like neighbours, and to about 0.03 electron. A positive imbalance makes Vzz more positive, but uneven p orbitals, which aren't counted, often outweigh it.", "The remaining notes are on the crystal's structure and ground state.", "The gap depends on the magnetic order: on the k-points of the final runs in r²SCAN+U, an order with opposed spins at +8.4 meV per Np or V atom has a gap about 0.4 eV wider than the given order's.", "The electrons with a U may settle in several states, and this is the lowest that a search found in this cell."]}, "run_times": {"this_property": ["r²SCAN+U single point with electric field gradients (18 atoms, 192 k-points, spin-polarised): 18 s on 16 vCPUs (AMD EPYC).", "r²SCAN+U single point (18 atoms, 192 k-points, spin-polarised): 42 s on 16 vCPUs (Intel Xeon).", "Together these used 16 vCPU-minutes."]}}